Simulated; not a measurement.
{"title": "A matched pair for the selective deposition of Ru: Ru(EtCp)₂, with aniline as the inhibitor, on Ru(0001) and on Al₂O₃", "precursor": "Ru(EtCp)₂ [bis(ethylcyclopentadienyl)ruthenium]", "inhibitor": "aniline", "co-reactant": "H₂ [hydrogen]", "series": ["Selective deposition: each precursor, after aniline, on two surfaces. The first is bare Ru(0001), and the second is amorphous Al₂O₃ with 7.2 OH per nm²", "Selective deposition: Ru(EtCp)₂ [bis(ethylcyclopentadienyl)ruthenium], after each inhibitor, on two surfaces. The first is bare Ru(0001), and the second is amorphous Al₂O₃ with 7.2 OH per nm²", "Selective deposition: Ru(EtCp)₂ [bis(ethylcyclopentadienyl)ruthenium], after aniline, on two surfaces. The first is bare Ru(0001), and the second is each member in turn"], "method": "Plane-wave PAW DFT, on periodic slabs. Learned potentials quenched any glass and proposed the poses and paths, and r²SCAN+rVV10 refined the lowest, so it gives the structures, bond lengths and charges. The other functionals' energies are single points on those structures, with hybrids only where the slab has a gap. A lower pose or path may exist, and only a few sorts of first reaction were searched. On a layer those were up to three sorts at what is left of the surface, and one attack on the inhibitor.", "known_errors": "Such calculations failed our test of whether they predict a measured selectivity. A kinetic rule, which we fixed beforehand, turned their energies into a call of growth on one surface, on the other, or with no selectivity. It was right for 22 of 50 published cases (44%), where always saying “no selectivity” is right for 25. Of the 25 selective cases it got 6 and had 3 backwards, and it called 9 of the other 25 selective. Where all the functionals agreed it was right for 19 of 38. On 24 further cases it got 11, as does that same guess. This tests the slabs, the energies and that rule together, and says nothing of any one energy's accuracy. The simpler comparisons of rates that are given here weren't tested themselves, and neither they nor the methods' agreement should be read as a forecast of whether or where a film grows. Each surface is one small, ideal patch, which is taken to stay as it is. A rate is that of the most reactive site that was found, however scarce, so a face with few such sites can seem as reactive as one with many. Steps, grain boundaries, dirt, later reactions, the precursor's decomposition in the gas and the growth of nuclei are left out, so a ratio of first steps' rates isn't a film's selectivity. This method's transition states missed our check against measurements: r²SCAN+rVV10 put 18 of 19, mostly of small molecules on silicon and metals, lower against the gas than experiments do, and was off by 0.38 eV on average (76% of their mean size, or 3.7 decades in a rate at 250 °C), and rev-vdW-DF2 by 0.30 eV (59%). A second check judged r²SCAN+rVV10's mean errors by pass marks that we fixed beforehand. Its measurements are mostly of small molecules, and its desorptions mostly of weakly bound ones, near 200 K. The 55 free-energy barriers to desorption from metals were 22% off, mostly too high, which passes, but is no better than guessing one value for all (rev-vdW-DF2 was 30% off, mostly too low, and misses). Without Au and Ag r²SCAN+rVV10's error is 32%, which would miss. The 31 on bare oxides and graphite were 18% off, which passes (rev-vdW-DF2 was 29% off, and misses). The 20 prefactors of desorption were 1.5 decades off, mostly too high, which only just passes, but is no better than guessing one value for all. The 16 free-energy barriers to a first reaction on metals were 26% off, mostly too low, which misses (rev-vdW-DF2 was 26% off, mostly too low, and misses). The 14 free-energy barriers to a layer's decomposition on metals were 51% off, mostly too high, which misses, and is no better than guessing one value for all (rev-vdW-DF2 was 50% off, and misses). The worst was four times too high, in a perfect layer that left its fragments no free site, and 3 more layers gave no value. The 10 chances that a precursor reacts at a collision were 4.2 decades off, too high in 8, which misses, and is no better than guessing one value for all (rev-vdW-DF2 was 4.0 decades off, too high in 8, and misses). About half of those references are our estimates from the dose that saturates a face, whereas the calculation is for its best site. The 12 chances that H₂ or CH₄ reacts at a collision with a metal were 1.6 decades off, too high in 12, which passes (rev-vdW-DF2 was 1.0 decades off, too high in 10, and passes). The 43 full layers' densities were 27% off, which misses. On metals the outcome was right for 42 of 43 molecules that react on heating, and 18 of 27 that leave whole, which misses. Another 5 of its slowest cases hadn't ended. No rate was checked for a precursor of Mo, Ru or Hf, on a native oxide, or for any precursor on a layer. The Al₂O₃ slab isn't in its lowest form. The values here count from the slab as it was prepared, unless they say otherwise.", "definitions": "Energies are electronic ones, in eV, with no zero-point term. A binding energy, a top and a reaction energy count from the surface and the molecule apart, and are negative where they lie lower. A reaction's top is its highest saddle, or what stands in for one, and its products may lie higher still. Its barrier is that top above the whole molecule's bound state, as it's given. No barrier was searched between that state and the gas or a path's start, so the desorption barrier is taken as the binding's size. A reaction's values are those of the site where its path was followed, and its product may lie lower at another. A table of the fastest reaction's rates takes each method's own fastest at each temperature. But on a layer each reaction's way in from the gas was followed too, and gives the top where it's the harder step. A layer's loss counts from the intact layer, with any co-reactant apart. It's that of one of the better-held molecules, so a weaker one may go sooner, and the last ones later. A method that has no value for it is given r²SCAN+rVV10's in the fates. Those and the uptakes are a freshly dosed layer's, before any co-reactant. A star marks what is bound to the surface, and ·H a molecule or ligand that has taken up a hydrogen.", "rates": {"about": "Rates are by transition-state theory, from each named method's energies on r²SCAN+rVV10's structures, with a value for each temperature. The spread is the range of the methods' logarithms. rev-vdW-DF2 and optB88-vdW are close kin, so their agreement shows little. Gases are ideal, with their translation, rigid rotation, symmetry number and spin. Calculated vibrations are r²SCAN+rVV10's harmonic ones, of the whole molecule and of the surface's light atoms that it engages. A small imaginary one counts as real, and any under 50 cm⁻¹ is raised to that. Estimated vibrations come from a rule of ours, which turns a gas's rigid motions into soft vibrations and is fitted to calculated ones, so their prefactors are only typical ones. On 919 calculated states, most of them outside that fit, it misses the free energy's thermal part by 12% on average (about 13-fold in a rate at 280 °C), and by far more with bulky ligands, so it's shifted to match a like calculated state where there is one. For a bulky precursor that is bonded or reacting on an insulator's layer, that shift instead comes from fits of ours to how tightly its structure is held, made on about 4,000 calculated states. With each face left out in turn, they miss those states' thermal part by 5% on average (about threefold in a rate at 250 °C). They're less sure in the most crowded states, and at a top that is no saddle. On a conductor's layer the same fits are used, and are less sure, since they were made on insulators. They're corrected there by half of their mean miss on the clean face, for that precursor or else for others. Every site is taken to cover 0.2 nm², to match the calculated one, to ignore its neighbours and to trap each molecule that strikes it while it's empty. Desorption follows from that by detailed balance. “At once” marks a constant over kT/h, about 10¹³ s⁻¹, where this theory fails and no spread is given. A reaction's rate is how fast an unreacted site is converted for good, if that were its only reaction. A product can fall back until its by-product leaves, or until a further step uses it up, which is assumed to take a second. Only the time that a site spends unreacted is counted, so a rate can exceed that step's. A layer's group that leaves as a molecule counts as lost only once it's in the gas. An H atom that splits off an arriving molecule on a metal is assumed not to return. The rate includes the wait for a molecule, so it can't exceed the collisions, and methods that all reach that limit may still differ on the barrier. Tunnelling, other conformers and a weakly bound molecule's free gliding are left out, so the spread isn't the whole error. These are single steps on an ideal face, and not rates of growth.", "celsius": [150, 250, 350], "pressures_Pa": {"precursor": 10, "inhibitor": 100, "co-reactant": 100}}, "surfaces": {"Ru(0001)": {"is": "bare Ru(0001)", "work_function_eV": {"r²SCAN+rVV10": 5.15}}, "Al₂O₃": {"is": "amorphous Al₂O₃ with 7.2 OH per nm²", "note": "This is one patch of 1.1 nm² of one glass, whose sites differ from each other and from other patches'.", "slab's_band_edges_from_the_vacuum_eV": {"r²SCAN+rVV10": {"highest_filled": -6.72, "lowest_empty": -2.14}, "HSE06-D3(BJ)": {"highest_filled": -7.6, "lowest_empty": -1.92}}}}, "precursor_on_the_clean_surfaces": {"Ru(0001)": {"cell": "1.01 nm², 64 atoms before the gas, 3×3 k-points and 510 eV", "doubts": ["Some of these results are doubtful; see the notes after them."], "whole_molecule": {"held_by": "3 bonds between its Ru and the face's Ru and 5 bonds between its C and the face's Ru", "shortest_distances_Å": {"its Ru to the face's Ru": 2.56, "its C to the face's Ru": 2.14}, "its_most_stretched_bond": "Ru–C, by 114%", "bader_charge_of_the_bound_molecule_e": -0.38, "binding_energy_eV": {"r²SCAN+rVV10": -3.15, "rev-vdW-DF2": -2.7, "optB88-vdW": -2.62, "spread": "0.53 eV (17%)"}, "vibrations": "calculated", "desorption": {"log10_prefactor_per_second_at_250_C": 18.1, "log10_rate_constant_per_second": {"r²SCAN+rVV10": [-20.3, -13.0, -8.0], "rev-vdW-DF2": [-15.0, -8.6, -4.3], "optB88-vdW": [-14.0, -7.9, -3.7], "spread": [6.3, 5.1, 4.3]}}}, "fastest_reaction_by_r²SCAN+rVV10_at_250_C": {"equation": "Ru(EtCp)₂ → C₁₄H₁₇Ru* + H*, by C–H scission", "doubts": ["Its top is the highest structure on the lowest way through all that DFT's search calculated, and may be no true saddle.", "Some of these results are doubtful; see the notes after them."], "sort": "scission of one of its C–H bonds", "lengths_at_its_top_Å": {"C–H, parting": 1.44}, "bader_charge_of_the_gas's_atoms_at_its_end_e": -0.59, "reaction_energy_eV": {"r²SCAN+rVV10": -3.94, "rev-vdW-DF2": -3.44, "optB88-vdW": -3.31, "spread": "0.63 eV (16%)"}, "vibrations": "calculated", "log10_prefactor_per_second_at_250_C": 13.0, "notes_on_the_results": {"doubts": ["An approximate top stands in for its transition state, so its rate is rough.", "On its path the molecule comes near its periodic image, so the values include that contact."]}}, "other_reactions": [{"equation": "Ru(EtCp)₂ → Ru(EtCp)* + EtCp*", "no_result": "DFT followed it, but its top, its product or its rate was unsound, so its values are left out. As calculated it wasn't clearly faster than those that are given, though it might be."}], "notes_on_the_results": {"doubts": ["The bound molecule comes within 2.3 Å of its periodic image, so its energy includes that contact.", "The bound molecule has a bond far longer than in the gas (Ru–C, by 114%), so it's only loosely called whole. Its binding, and the barriers that count from it, are those of a molecule that has already opened or partly come apart."]}}, "Al₂O₃": {"cell": "1.11 nm², 111 atoms before the gas, 1×1 k-points and 540 eV", "doubts": ["Some of these results are doubtful; see the notes after them."], "whole_molecule": {"held_by": "no bond or hydrogen bond, going by distances", "shortest_distances_Å": {"its Ru to the face's H": 2.82}, "bader_charge_of_the_bound_molecule_e": 0.03, "binding_energy_eV": {"r²SCAN+rVV10": -1.15, "rev-vdW-DF2": -0.99, "optB88-vdW": -1.34, "HSE06-D3(BJ)": -1.28, "ωB97M-V": -1.24, "spread": "0.35 eV (30%)"}, "vibrations": "calculated", "desorption": {"log10_prefactor_per_second_at_250_C": 17.8, "log10_rate_constant_per_second": {"r²SCAN+rVV10": [5.5, 7.8, 9.4], "rev-vdW-DF2": [7.3, 9.4, 10.7], "optB88-vdW": [3.2, 6.0, 7.9], "HSE06-D3(BJ)": [3.9, 6.6, 8.4], "ωB97M-V": [4.3, 6.9, 8.7], "spread": [4.1, 3.4, 2.8]}}}, "fastest_reaction_by_r²SCAN+rVV10_at_250_C": {"equation": "O–H* + Ru(EtCp)₂ → O–Ru(EtCp)* + EtCpH", "sort": "exchange of its EtCp with the face's O–H", "lengths_at_its_top_Å": {"O–H, parting": 1.93, "H–C, forming": 1.12, "Ru–O, forming": 3.01}, "reaction_energy_with_the_by_product_in_the_gas_eV": {"r²SCAN+rVV10": 1.49, "rev-vdW-DF2": 1.57, "optB88-vdW": 1.25, "HSE06-D3(BJ)": 1.44, "ωB97M-V": 1.45, "spread": "0.32 eV (21%)"}, "desorption_barrier_of_the_by_product_eV": {"r²SCAN+rVV10": 1.17, "rev-vdW-DF2": 1.15, "optB88-vdW": 1.24, "HSE06-D3(BJ)": 0.94, "ωB97M-V": 0.93, "spread": "0.31 eV (26%)"}, "vibrations": "calculated", "log10_prefactor_per_second_at_250_C": 11.4}, "notes_on_the_results": {"doubts": ["One of the face's protons moved to, or well towards, another atom under the bound molecule. The binding includes that, and no barrier to it was searched for."]}}}, "inhibitor_on_the_clean_surfaces": {"Ru(0001)": {"cell": "1.01 nm², 64 atoms before the gas, 3×3 k-points and 510 eV", "whole_molecule": {"held_by": "3 bonds between its C and the face's Ru and 1 bond between its N and the face's Ru", "shortest_distances_Å": {"its C to the face's Ru": 2.15, "its N to the face's Ru": 2.21}, "its_most_stretched_bond": "C–C, by 4%", "bader_charge_of_the_bound_molecule_e": -0.29, "binding_energy_eV": {"r²SCAN+rVV10": -3.48, "rev-vdW-DF2": -3.03, "optB88-vdW": -2.75, "spread": "0.73 eV (21%)"}, "vibrations": "calculated", "desorption": {"log10_prefactor_per_second_at_250_C": 19.0, "log10_rate_constant_per_second": {"r²SCAN+rVV10": [-22.2, -14.3, -8.9], "rev-vdW-DF2": [-16.8, -10.0, -5.3], "optB88-vdW": [-13.5, -7.2, -3.0], "spread": [8.7, 7.1, 5.9]}}}, "fastest_reaction_by_r²SCAN+rVV10_at_250_C": {"equation": "aniline → NHPh* + H*, by N–H scission", "doubts": ["Some of these results are doubtful; see the notes after them."], "sort": "scission of its N–H bond", "lengths_at_its_top_Å": {"N–H, parting": 1.45}, "bader_charge_of_the_gas's_atoms_at_its_end_e": -1.01, "reaction_energy_eV": {"r²SCAN+rVV10": -3.47, "rev-vdW-DF2": -3.03, "optB88-vdW": -2.73, "spread": "0.74 eV (21%)"}, "vibrations": "calculated and estimated", "log10_prefactor_per_second_at_250_C": 13.3, "notes_on_the_results": {"doubts": ["By r²SCAN+rVV10 at 250 °C its H could return within a second, so its rate holds only if that H is carried off.", "Its reaction energy is that of a lower form of the product, to which no way was calculated."]}}, "other_reactions": [{"equation": "aniline → C₆H₆N* + H*, by C–H scission", "r²SCAN+rVV10": {"reaction_energy_eV": -3.14}}]}, "Al₂O₃": {"cell": "1.11 nm², 111 atoms before the gas, 1×1 k-points and 540 eV", "whole_molecule": {"held_by": "1 bond between its N and the face's Al", "shortest_distances_Å": {"its N to the face's Al": 2.1}, "its_most_stretched_bond": "N–C, by 3%", "bader_charge_of_the_bound_molecule_e": 0.04, "binding_energy_eV": {"r²SCAN+rVV10": -1.44, "rev-vdW-DF2": -1.32, "optB88-vdW": -1.52, "HSE06-D3(BJ)": -1.51, "ωB97M-V": -1.55, "spread": "0.23 eV (16%)"}, "vibrations": "calculated", "desorption": {"log10_prefactor_per_second_at_250_C": 18.0, "log10_rate_constant_per_second": {"r²SCAN+rVV10": [2.4, 5.4, 7.4], "rev-vdW-DF2": [3.9, 6.6, 8.4], "optB88-vdW": [1.5, 4.7, 6.8], "HSE06-D3(BJ)": [1.7, 4.8, 6.9], "ωB97M-V": [4.5, 6.6]}}}, "fastest_reaction_by_r²SCAN+rVV10_at_250_C": {"equation": "OH* + aniline → NHPh* + H₂O", "sort": "condensation of its N–H with the face's O–H group", "lengths_at_its_top_Å": {"N–H, parting": 1.31, "H–O, forming": 1.21, "Al–N, forming": 1.96}, "reaction_energy_with_the_by_product_in_the_gas_eV": {"r²SCAN+rVV10": 0.28, "rev-vdW-DF2": 0.31, "optB88-vdW": 0.21, "HSE06-D3(BJ)": 0.16, "ωB97M-V": 0.24, "spread": "0.15 eV (54%)"}, "the_same_with_the_product_settled_to_a_lower_form_which_the_rates_do_not_use_eV": {"r²SCAN+rVV10": 0.14, "rev-vdW-DF2": 0.18, "optB88-vdW": 0.05, "HSE06-D3(BJ)": -0.06, "ωB97M-V": 0.05, "spread": "0.24 eV (171%)"}, "desorption_barrier_of_the_by_product_eV": {"r²SCAN+rVV10": 0.61, "rev-vdW-DF2": 0.57, "optB88-vdW": 0.6, "HSE06-D3(BJ)": 0.6, "ωB97M-V": 0.57, "spread": "0.04 eV (7%)"}, "vibrations": "calculated", "log10_prefactor_per_second_at_250_C": 12.6}, "other_reactions": [{"equation": "aniline → NHPh* + H*, by N–H scission", "r²SCAN+rVV10": {"reaction_energy_eV": -0.71}, "notes_on_the_results": {"doubts": ["At 250 °C its product mostly falls back."]}}]}}, "inhibitor_layers": {"Ru(0001)": {"form": "a layer of C₆H₆N from aniline, held by N–Ru and C–Ru bonds (aniline → C₆H₆N* + ½ H₂)", "molecules_in_the_cell": 3, "molecules_per_nm2": 1.9, "height_Å": 2.6, "bonds_to_the_face": {"N–Ru": {"for_each_molecule": 1.0, "mean_Å": 2.14}, "C–Ru": {"for_each_molecule": 4.7, "mean_Å": 2.28}}, "share_of_the_face_hidden_from_above": 0.74, "widest_opening_from_above_Å": 3.6, "widest_opening_with_one_missing_Å": 6.8, "energy_of_adding_the_first_eV": {"r²SCAN+rVV10": -2.85, "rev-vdW-DF2": -2.47, "optB88-vdW": -2.26, "spread": "0.59 eV (21%)"}, "loss_by_H₂": {"equation": "C₆H₆N* + H₂ → aniline + H*", "doubts": ["Some of these results are doubtful; see the notes after them."], "note": "In r²SCAN+rVV10 its top is crossed far faster than this, and the rate is set by the escape of what leaves.", "reaction_energy_with_the_by_product_adsorbed_eV": {"rev-vdW-DF2": -0.86, "optB88-vdW": -0.77}, "reaction_energy_with_the_by_product_in_the_gas_eV": {"r²SCAN+rVV10": 1.84, "rev-vdW-DF2": 1.58, "optB88-vdW": 1.45, "spread": "0.39 eV (21%)"}, "vibrations": "calculated", "log10_rate_per_molecule_per_second": {"r²SCAN+rVV10": [-14.5, -9.3, -6.3], "rev-vdW-DF2": [-10.7, -6.8, -4.2], "optB88-vdW": [-9.2, -5.6, -3.2], "spread": [5.3, 3.7, 3.1]}, "notes_on_the_results": {"doubts": ["The layer is crowded, in that its weakest molecule gains 0.5 eV less than a lone one in r²SCAN+rVV10. Any one molecule's loss can relieve that, so a fast loss may only thin the layer."]}}}, "Al₂O₃": {"form": "a layer of C₆H₆N from aniline, held by N–Al bonds, in place of some of the face's OH (aniline + OH* → C₆H₆N* + H₂O)", "molecules_in_the_cell": 5, "molecules_per_nm2": 4.5, "height_Å": 4.5, "bonds_to_the_face": {"N–Al": {"for_each_molecule": 1.4, "mean_Å": 1.93}}, "hydrogen_bonds": {"the face's O–H to its N": {"for_each_molecule": 0.4, "mean_Å": 2.1}}, "share_of_the_face_hidden_from_above": 0.94, "widest_opening_from_above_Å": 1.5, "widest_opening_with_one_missing_Å": 2.7, "face's_protons_left_in_the_cell": {"O–H": 3}, "energy_of_adding_the_first_eV": {"r²SCAN+rVV10": 0.14, "rev-vdW-DF2": 0.19, "optB88-vdW": 0.05, "HSE06-D3(BJ)": -0.06, "ωB97M-V": 0.06, "spread": "0.25 eV (179%)"}, "loss_by_heat": {"equation": "C₆H₆N* + H* → aniline", "doubts": ["Some of these results are doubtful; see the notes after them."], "note": "In r²SCAN+rVV10 its top is crossed far faster than this, and the rate is set by the escape of what leaves.", "reaction_energy_with_the_by_product_adsorbed_eV": {"r²SCAN+rVV10": -0.53, "rev-vdW-DF2": -0.49, "optB88-vdW": -0.52, "HSE06-D3(BJ)": -0.57, "ωB97M-V": -0.64, "spread": "0.15 eV (28%)"}, "reaction_energy_with_the_by_product_in_the_gas_eV": {"r²SCAN+rVV10": 1.11, "rev-vdW-DF2": 1.03, "optB88-vdW": 1.32, "HSE06-D3(BJ)": 1.11, "ωB97M-V": 1.23, "spread": "0.29 eV (26%)"}, "vibrations": "calculated", "log10_rate_per_molecule_per_second": {"r²SCAN+rVV10": [0.8, 4.2, 6.6], "rev-vdW-DF2": [2.2, 5.4, 7.5], "optB88-vdW": [-1.5, 2.4, 5.0], "HSE06-D3(BJ)": [0.4, 3.9, 6.3], "ωB97M-V": [-1.8, 2.1, 4.8], "spread": [4.0, 3.3, 2.7]}, "notes_on_the_results": {"doubts": ["The layer is crowded, in that its weakest molecule gains 0.3 eV less than a lone one in r²SCAN+rVV10. Any one molecule's loss can relieve that, so a fast loss may only thin the layer."]}}, "loss_by_H₂": {"equation": "C₆H₆N* + H₂ → aniline + H*", "doubts": ["Some of these results are doubtful; see the notes after them."], "reaction_energy_with_the_by_product_in_the_gas_eV": {"r²SCAN+rVV10": 1.55, "rev-vdW-DF2": 1.4, "optB88-vdW": 1.68, "HSE06-D3(BJ)": 1.52, "ωB97M-V": 1.68, "spread": "0.28 eV (18%)"}, "vibrations": "calculated", "log10_rate_per_molecule_per_second": {"r²SCAN+rVV10": [-16.8, -12.8, -10.2], "rev-vdW-DF2": [-16.6, -12.7, -10.0], "optB88-vdW": [-16.9, -12.9, -10.2], "HSE06-D3(BJ)": [-17.0, -13.0, -10.3], "ωB97M-V": [-18.5, -14.3, -11.4], "spread": [1.9, 1.4]}, "notes_on_the_results": {"doubts": ["The layer is crowded, in that its weakest molecule gains 0.3 eV less than a lone one in r²SCAN+rVV10. Any one molecule's loss can relieve that, so a fast loss may only thin the layer."]}}, "notes_on_the_results": {"doubts": ["At 200 °C, with the inhibitor at 100 Pa and what it gives off at 0.1 Pa, this layer's free energy is about 1.2 eV a cell above that of the clean face, by r²SCAN+rVV10 and a lone molecule's thermal terms. So it would fill only with more of the inhibitor, or less of that gas."]}}}, "precursor_on_a_full_layer": {"Ru(0001)": {"not_searched": ["No further reaction was searched, since in the learned potential the precursor reacts freely with the face itself."], "whole_molecule": {"held_by": "no bond or hydrogen bond, going by distances", "shortest_distances_Å": {"its H to the face's Ru": 2.76}, "height_of_its_Ru_above_the_undisturbed_layer's_highest_heavy_atom_Å": 3.2, "bader_charge_of_the_bound_molecule_e": -0.05, "binding_energy_eV": {"r²SCAN+rVV10": -1.04, "rev-vdW-DF2": -0.87, "optB88-vdW": -1.16, "spread": "0.29 eV (28%)"}, "vibrations": "estimated", "desorption": {"log10_prefactor_per_second_at_250_C": 18.2, "log10_rate_constant_per_second": {"r²SCAN+rVV10": [7.2, 9.3, 10.8], "rev-vdW-DF2": [9.2, 11.0, 12.1], "optB88-vdW": [5.8, 8.2, 9.8], "spread": [3.4, 2.8, 2.3]}}}, "fastest_reaction_by_r²SCAN+rVV10_at_250_C": {"equation": "Ru(EtCp)₂ → C₁₄H₁₇Ru* + H*, by C–H scission", "doubts": ["Some of these results are doubtful; see the notes after them."], "sort": "scission of one of its C–H bonds", "lengths_at_its_top_Å": {"C–H, parting": 1.45}, "reaction_energy_eV": {"r²SCAN+rVV10": -1.58, "rev-vdW-DF2": -1.19, "optB88-vdW": -1.29, "spread": "0.39 eV (25%)"}, "vibrations": "estimated", "log10_prefactor_per_second_at_250_C": 12.8, "notes_on_the_results": {"doubts": ["By r²SCAN+rVV10 at 250 °C its H could return within a second, so its rate holds only if that H is carried off."]}}}, "Al₂O₃": {"note": "These take the layer as given, though r²SCAN+rVV10 doesn't show it to stay at 150 or 250 or 350 °C.", "cell": "1.11 nm², with 166 atoms in the slab and its layer, 1×1 k-points and a cutoff of 540 eV", "whole_molecule": {"held_by": "no bond or hydrogen bond, going by distances", "shortest_distances_Å": {"its H to an inhibitor's H": 2.28}, "height_of_its_Ru_above_the_undisturbed_layer's_highest_heavy_atom_Å": 2.8, "bader_charge_of_the_bound_molecule_e": 0.01, "binding_energy_eV": {"r²SCAN+rVV10": -0.69, "rev-vdW-DF2": -0.6, "optB88-vdW": -0.88, "HSE06-D3(BJ)": -0.73, "spread": "0.28 eV (41%)"}, "vibrations": "estimated", "desorption": {"log10_prefactor_per_second_at_250_C": 18.2, "log10_rate_constant_per_second": {"r²SCAN+rVV10": [11.4, 12.7, "at once"], "rev-vdW-DF2": [12.4, "at once", "at once"], "optB88-vdW": [9.1, 10.9, 12.0], "HSE06-D3(BJ)": [10.9, 12.3, "at once"], "spread": [3.3, null, null]}}}}}, "precursor_on_a_layer_with_one_molecule_missing": {"Ru(0001)": {"not_searched": ["No further reaction was searched, since in the learned potential the precursor reacts freely with the face itself."], "whole_molecule": {"held_by": "bonding of its Ru to the face's Ru and bonding of its C to the face's Ru", "shortest_distances_Å": {"its C to the face's Ru": 2.17, "its Ru to the face's Ru": 2.52}, "height_of_its_Ru_above_the_undisturbed_layer's_highest_heavy_atom_Å": 0.0, "bader_charge_of_the_bound_molecule_e": -0.59, "binding_energy_eV": {"r²SCAN+rVV10": -1.99, "rev-vdW-DF2": -1.62, "optB88-vdW": -1.64, "spread": "0.37 eV (19%)"}, "vibrations": "estimated", "desorption": {"log10_prefactor_per_second_at_250_C": 19.0, "log10_rate_constant_per_second": {"r²SCAN+rVV10": [-4.4, 0.1, 3.1], "rev-vdW-DF2": [0.0, 3.7, 6.1], "optB88-vdW": [-0.2, 3.5, 6.0], "spread": [4.4, 3.6, 3.0]}}}, "fastest_reaction_by_r²SCAN+rVV10_at_250_C": {"equation": "Ru(EtCp)₂ → C₁₄H₁₇Ru* + H*, by C–H scission", "sort": "scission of one of its C–H bonds", "lengths_at_its_top_Å": {"C–H, parting": 1.45}, "reaction_energy_eV": {"r²SCAN+rVV10": -2.4, "rev-vdW-DF2": -1.94, "optB88-vdW": -1.83, "spread": "0.57 eV (24%)"}, "vibrations": "estimated", "log10_prefactor_per_second_at_250_C": 12.6}}, "Al₂O₃": {"note": "These take the layer as given, though r²SCAN+rVV10 doesn't show it to stay at 150 or 250 or 350 °C.", "cell": "1.11 nm², with 155 atoms in the slab and its layer, 1×1 k-points and a cutoff of 540 eV", "doubts": ["Some of these results are doubtful; see the notes after them."], "whole_molecule": {"held_by": "no bond or hydrogen bond, going by distances", "shortest_distances_Å": {"its Ru to an inhibitor's H": 3.11}, "height_of_its_Ru_above_the_undisturbed_layer's_highest_heavy_atom_Å": 2.9, "bader_charge_of_the_bound_molecule_e": 0.0, "binding_energy_eV": {"r²SCAN+rVV10": -0.73, "rev-vdW-DF2": -0.66, "optB88-vdW": -0.96, "HSE06-D3(BJ)": -0.8, "ωB97M-V": -0.84, "spread": "0.30 eV (41%)"}, "vibrations": "estimated", "desorption": {"log10_prefactor_per_second_at_250_C": 18.2, "log10_rate_constant_per_second": {"r²SCAN+rVV10": [10.8, 12.3, "at once"], "rev-vdW-DF2": [11.7, 12.9, "at once"], "optB88-vdW": [8.1, 10.0, 11.3], "HSE06-D3(BJ)": [10.1, 11.7, 12.7], "ωB97M-V": [9.6, 11.2, 12.4], "spread": [3.6, 2.9, null]}}}, "fastest_reaction_by_r²SCAN+rVV10_at_250_C": {"equation": "[C₆H₅N]H* + Ru(EtCp)₂ → [C₆H₅N]Ru(EtCp)* + EtCpH, where the inhibitor's group is in square brackets", "doubts": ["Its way in between the inhibitors wasn't followed all the way from the gas, and may have a higher point.", "Some of these results are doubtful; see the notes after them."], "sort": "an attack at the inhibitor's own N–H", "lengths_at_its_top_Å": {"N–H, parting": 1.37, "H–C, forming": 1.34, "Ru–N, forming": 2.25}, "reaction_energy_with_the_by_product_in_the_gas_eV": {"r²SCAN+rVV10": 2.22, "rev-vdW-DF2": 2.15, "optB88-vdW": 1.94, "HSE06-D3(BJ)": 2.44, "ωB97M-V": 2.51, "spread": "0.57 eV (26%)"}, "desorption_barrier_of_the_by_product_eV": "The products lie under 0.1 eV higher apart than where the path ended, which may be a strained state.", "vibrations": "estimated", "log10_prefactor_per_second_at_250_C": 11.5, "notes_on_the_results": {"doubts": ["Other bonds changed too, or an inhibitor was pushed up, and the energies include that."]}}, "notes_on_the_results": {"doubts": ["The bound precursor comes within 2.9 Å of its periodic image, so its energy includes that contact."]}}}, "comparison": {"about": "These are calculated steps on ideal slabs, and no forecast of whether or where a film grows, even where the methods agree. A rule that we built on such steps called 22 of 50 published cases of selective deposition rightly (44%), where always saying “no selectivity” gets 25. What follows comes from the same states as the rates above. The precursor's uptake is how often an empty site gains it for at least a second. Where the bound molecule stays that long, every collision is assumed to count, less any that a calculated saddle before that state turns back. Otherwise it's the collisions times the chance of its likeliest reaction that leaves its central atom there. It has a range where a product can fall back or carry that atom off, or where the whole molecule, if it ignored its neighbours, would fill most sites but leaves within a second, as the further step that uses that state up takes a second or no time. Where r²SCAN+rVV10 has a by-product leave within that second, its calculated exit is the further step, and gives no range. By our own criterion the inhibitor stays where a lone molecule takes the layer's form within 100 s at 100 Pa, and then can't return to the gas within a second. A form that loses an H to a metal, or an acidic one to a bare metallic nitride's N or a metal's adsorbed O (whose hop to the metal is assumed), stays instead unless it's over 0.2 eV uphill in free energy, with that H adsorbed or gone as H₂ at 0.1 Pa, and always where we lack the H's energy. The layer is then taken to be complete, unless heat removes one of its molecules, or takes one over the top of a scission on a metal (other than a β hydrogen's), within a second, which may only thin it, and the precursor then has no rate. Nor has it where a form that wouldn't last crosses such a top, or loses one of two fragments other than H, sooner than it returns to the gas. Otherwise, where no form stays the surface is taken to be clean, though a few molecules may still break there, and where only another form does, whose layer wasn't calculated, the precursor has no rate. A layer is full by our own cut-off on what a further molecule gains, and a missing molecule's site is as it was before the inhibitor came. Further bonds, cross-links and reactions of a molecule's leftover ligands are left out, and only a few sorts of loss were searched. A form that has given off a by-product is assumed not to return, though on a hydroxylated oxide it might, by taking a neighbouring OH's proton.", "the_inhibitor's_fate": {"Ru(0001)": {"note": "These leave out its decomposition, which has no calculated rate.", "r²SCAN+rVV10": ["stays unless it decomposes", "stays unless it decomposes", "stays unless it decomposes"], "rev-vdW-DF2": ["stays unless it decomposes", "stays unless it decomposes", "stays unless it decomposes"], "optB88-vdW": ["stays unless it decomposes", "stays unless it decomposes", "stays unless it decomposes"]}, "Al₂O₃": {"r²SCAN+rVV10": ["reacts too slowly to stay", "thins or decomposes", "thins or decomposes"], "rev-vdW-DF2": ["reacts too slowly to stay", "reacts too slowly to stay", "reacts too slowly to stay"], "optB88-vdW": ["reacts too slowly to stay", "thins or decomposes", "thins or decomposes"], "HSE06-D3(BJ)": ["reacts too slowly to stay", "thins or decomposes", "thins or decomposes"], "ωB97M-V": ["reacts too slowly to stay", "reacts too slowly to stay", "thins or decomposes"]}}, "log10_of_the_precursor's_uptake_on_Ru(0001)_over_that_on_Al₂O₃": {"without the inhibitor": {"r²SCAN+rVV10": [17.6, 15.4, 13.9], "rev-vdW-DF2": [18.5, 16.1, 14.5], "optB88-vdW": ["0.0 to 14.1", 12.2, 11.2], "spread": [18.5, 3.9, 3.3]}}, "at_250_C": {"the inhibitor": "By r²SCAN+rVV10, on Ru(0001) the inhibitor stays unless it decomposes, and on Al₂O₃ it thins or decomposes. On Ru(0001) one more molecule would still lower the free energy, by about 0.2 eV, so a real layer may be denser, and may block better. On Ru(0001) no rate is given for the layer's loss by heat. On Al₂O₃ heat removes a better-held molecule of the layer in about 10^-4 s (C₆H₆N* + H* → aniline, +1.1 eV). What that leaves can differ from the calculated gap. By rev-vdW-DF2 and ωB97M-V, on Al₂O₃ it reacts too slowly to stay. The film's own surface is like Ru(0001), so in this model further doses of the inhibitor would fare on the film as they do there.", "without the inhibitor": "By r²SCAN+rVV10, on Ru(0001) the precursor binds by 3.2 eV and stays, and is assumed to be taken up at every collision, which is an upper limit, as any barrier on its way in is left out. On Ru(0001) its bound state already has a bond far longer than in the gas, and so is partly reacted. On Al₂O₃ the precursor is taken up by reacting (O–H* + Ru(EtCp)₂ → O–Ru(EtCp)* + EtCpH), at under 10^-10 s⁻¹. Its calculated uptake is at least tenfold faster on Ru(0001) by all 3 methods."}}, "run_times": {"about": "Measured hours of all the calculations that this pair draws on, most of which other records share. A card is a GPU.", "programs": ["dft", "dft", "PET-MAD-S 1.6.0", "simple-dftd3 1.7"], "r²SCAN+rVV10": {"core_hours": 1603.41, "card_hours": 0.26}, "rev-vdW-DF2": {"core_hours": 150.37}, "optB88-vdW": {"core_hours": 154.85}, "HSE06-D3(BJ)": {"core_hours": 1.57, "card_hours": 0.18}, "ωB97M-V": {"core_hours": 4.15, "card_hours": 0.31}, "searches, and other runs": {"core_hours": 680.59, "card_hours": 0.31}}}